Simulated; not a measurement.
{"formula": "NbFeNi", "space_group": "Imma", "property": "plasma frequency and Fermi velocity", "method": {"name": "r²SCAN", "program": "The DFT code and BoltzTraP2 26.3.1", "known_error": "In our tests on 28 metals, its plasma frequencies missed the measured ones by 13% in the median and were mostly too high, most of all in the magnets Fe and FeSn, at 1.7 and 2.6 times the measured."}, "notes": ["BoltzTraP2 interpolated the bands from 2660 irreducible k-points. The sums over the Fermi surface are at 300 K, without spin–orbit coupling, averaged over magnetic domains. The plasma frequency is Drude's, unscreened. All electrons are taken to have one mean free path λ, which isn't calculated. Correlations that make electrons heavier are left out.", "These are the figures of the magnetic order that is given, and can change much with that order.", "The remaining notes are on the crystal's structure and ground state.", "r²SCAN puts the magnetic metals Cr, Fe and Co too low in energy beside many of their compounds, so one that has been made can seem unstable, most of all where that element is among its competing phases.", "r²SCAN can give a metal moments that are too large, or that the real one lacks, and can choose the wrong order."], "caution": "The crystal's structure or ground state is in some doubt; see the notes after the results.", "values": {"plasma_frequency_eV": 2.57, "rms_fermi_velocity_1e5_m_per_s": 1.59, "resistivity_times_mean_free_path_1e-16_ohm_m2": 13.1, "lowest_plasma_frequency_eV": 2.48, "highest_plasma_frequency_eV": 2.61, "resistivity_times_mean_free_path_along_best_axis_1e-16_ohm_m2": 12.5, "resistivity_times_mean_free_path_along_worst_axis_1e-16_ohm_m2": 13.7}, "structure": {"cell": {"a": 4.764, "b": 4.837, "c": 6.862}, "sites": [["Nb", "4e", 0, 0.25, 0.6236], ["Fe", "4c", 0.25, 0.25, 0.25], ["Ni", "4a", 0, 0, 0]], "relaxed_in": "r²SCAN", "starting_structure": "a calculated one from the Alexandria database"}, "ground_state": {"method": "r²SCAN", "program": "dft", "energy_above_hull_meV_per_atom": 64, "magnetic_order": "antiferromagnetic"}, "notes_on_the_results": {"notes": ["The plasma frequency is 2.61 eV along a, 2.61 along b and 2.48 along c, with a root mean square of 2.57. On their own k-mesh, these sums have 1.31 states per eV and atom at the Fermi level.", "The resistivity times λ is 12.5 × 10⁻¹⁶ Ω m² along a, 13.2 along b and 13.7 along c, with a harmonic mean of 13.1.", "The remaining notes are on the crystal's structure and ground state.", "In its magnetic order, a distortion strains the crystal by up to 0.2%, which is averaged out in the structure that is given."]}, "run_times": {"this_property": ["r²SCAN single point with band energies, 14 runs (12 atoms, 576 k-points, spin-polarised): from 87 s (bands at 141 k-points) to 4.1 min (bands at 320 k-points) on 16 vCPUs (AMD EPYC), summing to 34 min.", "BoltzTraP2, band interpolation and Boltzmann transport, 4 runs (12 atoms, 20 bands): from 5 s (141 irreducible k-points) to 38 s (2,660 irreducible k-points) on 4 vCPUs, summing to 56 s.", "Together these used 9.2 vCPU-hours."]}}